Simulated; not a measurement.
{"formula": "Y2MnNi3Ga4", "space_group": "P-4m2", "property": "electric field gradients and quadrupole couplings", "method": {"name": "r²SCAN", "program": "our DFT code", "known_error": "In our tests on 74 crystals, none a known magnet or with a U, 83 quadrupole couplings lay typically 10% from the measured ones, but small ones can be far off, and in four salts with nearly degenerate d orbitals Fe's Mössbauer splittings were mostly 1.6 to 3 times too large."}, "notes": ["The gradients are for atoms at rest. Vzz is the tensor's principal value of largest size. A coupling is the size of eQVzz/h, for the isotope's tabulated quadrupole moment Q (Stone, IAEA, INDC(NDS)-0833, 2021). A site's number counts its element's sites in the structure's order.", "The remaining notes are on the crystal's structure and ground state.", "r²SCAN can give a metal moments that are too large, or that the real one lacks, and can choose the wrong order."], "caution": "Some of these results are doubtful; see the notes after them.", "structure": {"cell": {"a": 3.996, "c": 10.364}, "sites": [["Y", "2g", 0, 0.5, 0.2609], ["Mn", "1a", 0, 0, 0], ["Ni", "1b", 0.5, 0.5, 0], ["Ni", "2g", 0, 0.5, 0.6287], ["Ga", "1c", 0.5, 0.5, 0.5], ["Ga", "1d", 0, 0, 0.5], ["Ga", "2g", 0, 0.5, 0.855]], "relaxed_in": "r²SCAN", "starting_structure": "a calculated one from the Alexandria database"}, "values": {"sites": {"Y": {"Vzz_1e21_V_per_m2": 4.22, "asymmetry": 0.44}, "Mn": {"Vzz_1e21_V_per_m2": 0.35, "asymmetry": 0.78, "isotope": "55Mn", "quadrupole_coupling_size_MHz": 2.76, "highest_NQR_line_MHz": 0.758}, "Ni1": {"Vzz_1e21_V_per_m2": -0.33, "asymmetry": 0.09, "isotope": "61Ni", "quadrupole_coupling_size_MHz": 1.28, "highest_NQR_line_MHz": 0.643}, "Ni2": {"Vzz_1e21_V_per_m2": -0.28, "asymmetry": 0.28, "isotope": "61Ni", "quadrupole_coupling_size_MHz": 1.09, "highest_NQR_line_MHz": 0.55}, "Ga1": {"Vzz_1e21_V_per_m2": -3.33, "asymmetry": 0.05, "Vzz_axis": "along c", "isotope": "69Ga", "quadrupole_coupling_size_MHz": 13.7, "highest_NQR_line_MHz": 6.88}, "Ga2": {"Vzz_1e21_V_per_m2": -3.08, "asymmetry": 0.0, "Vzz_axis": "along c", "isotope": "69Ga", "quadrupole_coupling_size_MHz": 12.7, "highest_NQR_line_MHz": 6.36}, "Ga3": {"Vzz_1e21_V_per_m2": 2.94, "asymmetry": 0.69, "isotope": "69Ga", "quadrupole_coupling_size_MHz": 12.2, "highest_NQR_line_MHz": 6.55}}}, "ground_state": {"method": "r²SCAN", "program": "our DFT code", "energy_above_hull_meV_per_atom": 64, "magnetic_order": "antiferromagnetic"}, "notes_on_the_results": {"notes": ["By Löwdin's projections, Ga1's p orbital along the axis of Vzz holds 0.92 electrons, and the two across it 0.77 each on average; Ga2's p orbital along the axis of Vzz holds 0.91 electrons, and the two across it 0.77 each on average; Ga3's p orbital along the axis of Vzz holds 0.90 electrons, and the two across it 0.94 each on average. These counts move charge from anions to cations, so they compare only between sites with like neighbours, and to about 0.03 electron. In our tests an imbalance of under 0.2 electron followed the gradient poorly.", "The gradient at Ni1 and Ni2 is less sure than the known error says. In our repeats of gradients over 0.3 × 10²¹ V/m² that passed our other checks, our DFT code's and VASP's sizes differed by over a quarter at 17 of 48 sites of Ni and 12 of 44 of Ir, against 4% of all others.", "At Y, Mn, Ni1 and Ni2, a coarser mesh of k-points may change the gradient by up to a quarter, or by 0.04 × 10²¹ V/m² where it is small.", "The gradients are those of the magnetic state, whose order, uneven filling of the orbitals or slight distortion can give a site a gradient or an asymmetry that the structure's symmetry forbids. Where it makes a site's atoms differ, the largest is given. Vzz runs from −2.90 to +2.94 at Ga3, from +4.02 to +4.22 at Y and from −0.28 to +0.25 at Ni2. An NQR line leaves out the hyperfine field of that order, which would split it."]}, "run_times": {"this_property": ["Our DFT code, r²SCAN single point with electric field gradients, 2 runs (20 atoms, spin-polarised): 65 s (280 k-points) and 2.1 min (600 k-points) on 16 vCPUs (AMD EPYC).", "Our DFT code, r²SCAN single point (20 atoms, 280 k-points, spin-polarised): 84 s on 16 vCPUs (AMD EPYC).", "Together these used 73 vCPU-minutes."]}}